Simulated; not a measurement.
{"formula": "NaBrO3", "space_group": "P2_13", "property": "relaxed structure and ground state", "method": {"name": "revPBE+D3", "program": "dft", "in_general": "The crystal is relaxed with density functional theory in a plane-wave PAW code, using revPBE+D3, with spin. That is revPBE, a GGA functional, with the D3(BJ) correction for dispersion forces. DFT starts from a learned potential's guess (PET-MAD or PET-OMat) where that lies near the starting structure, and from the starting structure too where the guess goes far. A few collinear magnetic orders are tried wherever a moment survives, and the relaxation keeps the starting symmetry unless such an order lowers it. All this is at 0 K, for perfectly ordered crystals, without zero-point energy, spin–orbit coupling or a Hubbard U."}, "structure": {"cell": {"a": 6.749}, "sites": [["Na", "4a", 0.0766, 0.0766, 0.0766], ["Br", "4a", 0.4052, 0.4052, 0.4052], ["O", "12b", 0.0054, 0.2147, 0.4]], "relaxed_in": "revPBE+D3", "starting_structure": "a measured one from the Crystallography Open Database", "before_relaxation": {"space_group": "P2_13", "cell": {"a": 6.707}, "sites": [["Na", "4a", 0.0775, 0.0775, 0.0775], ["Br", "4a", 0.4067, 0.4067, 0.4067], ["O", "12b", 0.0085, 0.2118, 0.4036]]}}, "values": {"volume_Å3_per_atom": 15.37, "density_g_per_cm3": 3.26, "formation_energy_eV_per_atom": -0.585, "band_gap_eV": 4.6, "least_direct_gap_eV": 4.6, "magnetic_order": "none"}, "measured": ["Measured at an unlisted temperature: a = 6.707 Å (Abrahams and Bernstein, Acta Crystallographica B 33, 3601, 1977; COD 2106225). The relaxed volume is 1.9% larger. In the measured cell, the relaxed fractional coordinates put every atom within 0.04 Å of its measured place."], "notes_on_the_results": {"notes": ["Relaxed NaBrO₃: space group P2_13, 20 atoms in the primitive cell, 15.37 Å³ per atom, 3.26 g/cm³", "Neighbours: Na has 6 O (3 at 2.42 and 3 at 2.51 Å) [NaO₆ octahedron, angles 82 to 106°]. Br has 3 O at 1.69 Å [BrO₃ trigonal pyramid]. O has 1 Br at 1.69 Å and 2 Na at 2.42 and 2.51 Å.", "Formation energy: −0.585 eV per atom, from bcc Na (space group Im-3m), solid Br₂ (space group Cmce) and O₂ molecules.", "Magnetism: no moments survive from a start with parallel spins.", "Band gap (revPBE+D3): 4.60 eV, direct, at a point near k = (0.4, 0, 0). The valence bands are as high at a point near k = (0.4, 0, 0.13), to within 0.01 eV. Here k is in the reciprocal axes of the conventional cell."]}, "run_times": {"this_calculation": ["revPBE+D3 single point, 2 runs (20 atoms): 5 s (128 k-points) and 6 s (32 k-points, spin-polarised) on 4 vCPUs (AMD EPYC).", "revPBE+D3 relaxation (20 atoms, 32 k-points, 6 steps): 14 s on 4 vCPUs (AMD EPYC).", "revPBE+D3 single point with band energies, 2 runs (20 atoms, 32 k-points): 16 s (bands at 32 k-points) and 24 s (bands at 33 k-points) on 4 vCPUs (AMD EPYC).", "s-dftd3, D3 dispersion energies at several volumes (20 atoms): 1 s on 4 vCPUs (AMD EPYC).", "Together these used 4.4 vCPU-minutes."]}}